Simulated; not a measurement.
{"formula": "V2Rh3Pt3", "space_group": "Pmmm", "property": "magnetic ordering temperature, exchange couplings and magnons", "method": {"name": "r²SCAN linear response, with a classical Monte Carlo", "program": "The DFT code and UppASD 6.0.2"}, "notes": ["The spins are turned slightly, with all the electrons free to relax, and the energy is mapped on E = −Σ J e·e over pairs of unit vectors, so a positive J favours parallel spins.", "The Curie–Weiss temperature is much rougher than an ordering temperature, and can have the wrong sign where couplings compete.", "A coupling's neighbours are the number of such pairs that an atom of its first site has, on average.", "An element's sites are numbered as they come in the structure.", "The values leave out spin–orbit coupling.", "The remaining notes are on the crystal's structure and ground state.", "r²SCAN can give a metal moments that are too large, or that the real one lacks, and can choose the wrong order."], "caution": "Some of these results are doubtful; see the notes after them.", "structure": {"cell": {"a": 3.834, "b": 3.875, "c": 7.593}, "sites": [["V", "2q", 0, 0, 0.2451], ["Rh", "1b", 0.5, 0, 0], ["Rh", "1d", 0.5, 0, 0.5], ["Rh", "1e", 0, 0.5, 0], ["Pt", "1g", 0, 0.5, 0.5], ["Pt", "2t", 0.5, 0.5, 0.2477]], "relaxed_in": "r²SCAN", "starting_structure": "a calculated one from the Alexandria database"}, "values": {"curie_temperature_K": 345, "mean_field_temperature_K": 422, "curie_weiss_temperature_K": 422, "model_keeps_the_order": true, "magnon_bandwidth_meV": 336, "mean_spins_by_hirshfeld_partitioning_μB": {"V": 1.16}, "chief_couplings": [{"pair": "V–V", "distance_Å": 3.72, "neighbours": 1, "J_meV": 7.9}, {"pair": "V–V", "distance_Å": 3.83, "neighbours": 2, "J_meV": 5.0}, {"pair": "V–V", "distance_Å": 3.87, "neighbours": 1, "J_meV": 6.5}, {"pair": "V–V", "distance_Å": 3.87, "neighbours": 2, "J_meV": -1.1}, {"pair": "V–V", "distance_Å": 5.34, "neighbours": 2, "J_meV": 15.0}, {"pair": "V–V", "distance_Å": 5.37, "neighbours": 2, "J_meV": 7.2}, {"pair": "V–V", "distance_Å": 5.45, "neighbours": 2, "J_meV": 13.5}, {"pair": "V–V", "distance_Å": 5.45, "neighbours": 4, "J_meV": 2.2}]}, "ground_state": {"method": "r²SCAN", "program": "dft", "energy_above_hull_meV_per_atom": 0, "magnetic_order": "ferromagnetic"}, "notes_on_the_results": {"notes": ["In this calculation it is a metal. The moments on Rh1 (0.35 μB), Rh2 (0.31 μB) and Rh3 (0.31 μB) count as induced, and not as spins. Induced moments are by Hirshfeld's partitioning. The spins of V are given the atoms' own moments, by Hirshfeld's partitioning, since the DFT code's figure for the moment that turns with each is much smaller, or of the other sign. The magnons depend on that choice, and are rough.", "All of one atom's couplings add up to: V +109 meV. The model fades them out between 12 and 24 Å, and each sum is of the faded ones, though the chief couplings are given whole.", "In the model this order is stable against every small turn, so no spiral, canting or other order lies lower.", "Moments this small change their size as they turn, which the model leaves out, so the temperatures may be wrong by a factor of two or more.", "The magnons are from linear spin-wave theory without anisotropy, and the stiffness D of ħω = Dq² is 1690 meV Å², the geometric mean of three principal values that run from 890 to 2600. That is an exchange stiffness A of 6.4 pJ/m. The stiffness is for the crystal's own net moment, which is 0.46 times the sum of the model's spins. With the two so far apart, neither stiffness is given as a value. The higher magnons would be broadened by the electrons' spin flips. The model holds these small moments at a fixed size, so its magnons may be far off.", "The response is on a k-mesh of 1,000 points, with a smearing of 0.1 eV.", "A metal's distant couplings converge slowly. In our test on 142 metals of up to 16 atoms, by the force theorem, a k-mesh 1.5 times as fine, with the couplings faded out by 36 Å, changed the mean-field temperature by a median 1%. It changed those stiffnesses and magnon speeds that we would give as values by a median 3%, and one in ten by over 14%, and it reversed the order's stability against small turns in 9 of the metals."]}, "run_times": {"this_property": ["r²SCAN single point (8 atoms, 144 k-points, spin-polarised, light settings): 19 s on 4 vCPUs (Intel Xeon).", "r²SCAN single point with exchange couplings (8 atoms, 1,000 k-points, spin-polarised): 12 min on 16 vCPUs (Intel Xeon).", "UppASD, classical Heisenberg Monte Carlo temperature scan with the model's ground state and spin waves (2 spins and 1,020 couplings per cell, supercells of some thousands of spins): 6.3 min on 2 vCPUs (AMD EPYC).", "Together these used 3.5 vCPU-hours."]}}